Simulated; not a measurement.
{"formula": "TbIr2Si2", "space_group": "I4/mmm", "property": "orbital make-up of the electronic states", "method": {"name": "r²SCAN, with Löwdin's projections of the states", "program": "our DFT code", "known_error": "In our tests on 61 crystals, our DFT code and VASP agreed within 0.05 eV on a centre and 1 point on a share nine times in ten, but another choice of orbitals often changes a share by 10 to 60% of itself, and typically moves a centre by 0.1 eV, or by 0.3 for an early metal's d and 0.7 for a metal's p."}, "notes": ["Our DFT code projects the states on free atoms' orbitals, made orthogonal by Löwdin's method, and our own script averages over energy, so counts and shares are approximate.", "A shell's centre is the mean energy of the middle 80% of its filled states, over all its element's atoms, and its marks are the means around their 10% and 90% points. Its count includes its share of the bonds, so a formally empty shell has one too.", "Energies are from the Fermi level, and states are counted down to −12 eV, or −17 for Tb 5d and Si 3p. A shell may have gaps between its marks, so its centre is a mean and needn't be a level. Weight in a distant band can pull a mark far out, and the centre too.", "Densities of states are of both spins, and are converged to about 5%, except beside narrow peaks and in dips. Those at the Fermi level are averaged over about 0.1 eV, so beside a steep edge they take in its tail.", "The rest of the states lies in shells that aren't named, such as most elements' outer s, or in no orbital, as between the atoms. Most metals' empty p shells aren't projected on, so their neighbours' counts and shares take in part of that weight.", "The d shell of Tb is wide enough to take in part of the neighbours' states, so its weight in the filled states and at the Fermi level can be too high.", "These states are calculated without spin–orbit coupling, which would split Ir 5d.", "The remaining notes are on the crystal's structure and ground state.", "Tb is calculated as trivalent, with its 4f electrons held in the core, so their moment and levels are left out. Its PAW file is pslibrary's, regenerated with an added f projector that was set by agreement with VASP.", "The ground state's values with spin–orbit coupling are our DFT code's without it, plus the changes that VASP finds in r²SCAN, since our DFT code can't add it with our PAW files that hold 4f electrons in the core."], "caution": "The crystal's structure or ground state is in some doubt; see the notes after the results.", "structure": {"cell": {"a": 4.063, "c": 9.941}, "sites": [["Tb", "2a", 0, 0, 0], ["Ir", "4d", 0, 0.5, 0.25], ["Si", "4e", 0, 0, 0.3777]], "relaxed_in": "r²SCAN", "starting_structure": "a measured one from the Crystallography Open Database"}, "values": {"filled_shells": {"Tb 5d": {"electrons_per_atom": 2.2, "centre_eV": -3.28, "lower_mark_eV": -8.6, "upper_mark_eV": -0.5}, "Ir 5d": {"electrons_per_atom": 8.1, "centre_eV": -3.85, "lower_mark_eV": -6.5, "upper_mark_eV": -1.7}, "Si 3p": {"electrons_per_atom": 2.8, "centre_eV": -4.67, "lower_mark_eV": -7.6, "upper_mark_eV": -1.6}}, "states_at_the_fermi_level_per_eV_per_atom": 0.36, "mean_states_per_eV_per_atom_in_ranges_from_the_fermi_level": {"−1.5 to 0 eV": 0.38, "−0.3 to 0 eV": 0.31, "0 to 0.3 eV": 0.29, "0 to 1.5 eV": 0.44}, "shares_at_the_fermi_level_percent": {"Ir 5d": 34, "Tb 5d": 32, "Si 3p": 21, "the rest": 13}, "states_at_the_fermi_level_per_eV_per_atom_of_its_element": {"Tb 5d": 0.59, "Ir 5d": 0.31, "Si 3p": 0.19}}, "ground_state": {"method": "r²SCAN", "program": "our DFT code", "energy_above_hull_meV_per_atom": 0, "magnetic_order_without_4f_moments": "none"}, "notes_on_the_results": {"notes": ["Within 1.5 eV of the Fermi level the density of states, per eV and atom and averaged over about 0.1 eV, is highest (0.78) at +1.30 eV. Within 1.5 eV of the Fermi level it is lowest (0.26) at +0.25 eV.", "The remaining notes are on the crystal's structure and ground state.", "Learned potentials relaxed some other structures of this formula and put them higher, and DFT didn't calculate them, so one may still be lower."]}, "run_times": {"this_property": ["Our DFT code, r²SCAN single point with density of states (5 atoms, 10×10×10 k-mesh, 18×18×18 k-mesh for the density of states): 29 s on 4 vCPUs (AMD EPYC)."]}}